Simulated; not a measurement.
{"formula": "Rb2PtF6", "space_group": "P-3m1", "property": "elastic stiffness", "method": {"name": "r²SCAN, from the stresses under strains of about 1% with the atoms relaxed, at 0 K", "program": "dft", "known_error": "In our tests of r²SCAN on semiconductors and insulators without moments, the bulk modulus was typically 6% from the measured one (167 crystals), and the shear modulus 4%, mostly too high (57)."}, "notes": ["The constants are the independent ones, in Voigt's notation, with x along a and y in the plane of a and b.", "The first three moduli are a polycrystal's, as Hill's means of Reuss's and Voigt's bounds, and they give the sound speeds and the Debye temperature. The hydrostatic bulk modulus is a single crystal's, in the limit of zero pressure. The minimum conductivity is Cahill's estimate of what vibrations alone would carry in the same solid fully disordered, at high temperature, and isn't the crystal's.", "An elastically stable crystal can still have unstable vibrations.", "The values leave out spin–orbit coupling.", "The remaining notes are on the crystal's structure and ground state.", "In our tests on compounds of Rh, Ir, Pd, Pt or Au with oxygen or a halogen, the gap in r²SCAN was typically 30 to 50% narrower than HSE06's, which may itself be too wide.", "With spin–orbit coupling a gap in r²SCAN is usually too narrow, so it needn't be nearer the real one than the gap without."], "structure": {"cell": {"a": 5.95, "c": 4.769}, "sites": [["Rb", "2d", "1/3", "2/3", 0.2891], ["Pt", "1a", 0, 0, 0], ["F", "6i", 0.1589, 0.8411, 0.7785]], "relaxed_in": "r²SCAN", "starting_structure": "a calculated one from the Materials Project"}, "values": {"bulk_modulus_GPa": 29.5, "shear_modulus_GPa": 15.0, "young_modulus_GPa": 38.5, "poisson_ratio": 0.28, "elastically_stable": true, "elastic_constants_GPa": {"C11": 56.0, "C12": 21.1, "C13": 18.6, "C33": 40.8, "C44": 13.9, "C14": -3.0}, "density_g_per_cm3": 5.45, "hydrostatic_bulk_modulus_GPa": 29.1, "bulk_modulus_bounds_GPa": [29.1, 29.9], "shear_modulus_bounds_GPa": [14.6, 15.4], "universal_anisotropy_index": 0.27, "bulk_over_shear_modulus": 1.97, "young_moduli_along_x_y_z_GPa": [43.1, 43.1, 31.8], "linear_compressibilities_along_x_y_z_per_TPa": [9.05, 9.05, 16.3], "longitudinal_sound_speed_km_per_s": 3.01, "transverse_sound_speed_km_per_s": 1.66, "mean_sound_speed_km_per_s": 1.85, "debye_temperature_K": 217, "minimum_lattice_thermal_conductivity_W_per_m_K": 0.55}, "ground_state": {"method": "r²SCAN", "program": "dft", "energy_above_hull_meV_per_atom": 0, "magnetic_order": "none"}, "run_times": {"this_property": ["r²SCAN relaxation in a fixed cell for the elastic constants, 5 runs (9 atoms, 150 k-points): from 5 s (1 step) to 24 s (4 steps) on 4 vCPUs, summing to 73 s."]}}